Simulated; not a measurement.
{"formula": "AgNpTiO6", "space_group": "P-31c", "property": "Mössbauer parameters", "of": {"nucleus": "237Np"}, "method": {"name": "r²SCAN", "program": "dft", "known_error": "In our tests its isomer shifts missed 6 measured ones by 6 mm/s on average, of a range of 92."}, "notes": ["The parameters are for atoms at rest. They are calculated with harder PAW data than usual. Velocities are for the γ ray of 59.54 keV. The coupling is eQVzz, for the ground level's tabulated quadrupole moment Q of +3886 mb (Stone, IAEA, INDC(NDS)-0833, 2021).", "The isomer shift is against NpAl₂, from the density at the nucleus by a straight line that is fitted to the measured shifts of 6 sites. So few sites, of which only one is in a metal, make the known error itself unsure. The one of Np(VI) was missed by 16 mm/s when it was left out of the fit. We haven't compared this nucleus's calculated couplings with measured ones.", "Spin–orbit coupling is left out, which can move the gradients at and beside Np. In our tests it moved some heavy elements' by next to nothing, and Bi's in Bi₂Se₃ by over half.", "The remaining notes are on the crystal's structure and ground state.", "Where empty 5f levels set the gap, that in r²SCAN can be far narrower than a hybrid functional's, and we haven't tested it against measurement.", "With spin–orbit coupling a gap in r²SCAN is usually too narrow, so it needn't be nearer the real one than the gap without."], "values": {"sites": {"Np": {"isomer_shift_mm_per_s": -75, "quadrupole_coupling_mm_per_s": null}}}, "structure": {"cell": {"a": 5.372, "c": 9.618}, "sites": [["Ag", "2b", 0, 0, 0], ["Np", "2c", "1/3", "2/3", 0.25], ["Ti", "2d", "2/3", "1/3", 0.25], ["O", "12i", 0.0073, 0.3761, 0.6415]], "relaxed_in": "r²SCAN", "starting_structure": "a calculated one from the Alexandria database"}, "ground_state": {"method": "r²SCAN", "program": "dft", "energy_above_hull_meV_per_atom": 74, "magnetic_order": "none"}, "notes_on_the_results": {"notes": ["At Np the calculation gives a quadrupole coupling eQVzz of +71.65 mm/s, from Vzz = +36.6 along c and η = 0, with Vzz in 10²¹ V/m².", "No quadrupole coupling is given as a value, since the f shell may be partly filled, and this calculation can't be relied on for which of its orbitals are filled."]}, "run_times": {"this_property": ["r²SCAN single point with electric field gradients (18 atoms, 196 k-points, 800 eV cutoff): 59 s on 4 vCPUs (Intel Xeon)."]}}